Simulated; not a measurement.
{"formula": "BaCu2S3", "space_group": "Immm", "property": "relaxed structure and formation energy", "method": {"name": "r²SCAN", "program": "dft", "known_error": "On compounds other than oxides and halides in our tests, it missed measured formation enthalpies by 0.06 eV per atom and volumes by 1.6% on average. Its competing phases and elements may have used any of our builds. Put on one zero, their energies agreed within 0.13 meV per atom in nine of ten, but about one magnetic run in fifty ended in another state."}, "notes": ["The hull is built from a list of measured and predicted phases of these elements, in the same method. Most of those were relaxed by a learned potential and then loosely by DFT, which in a few left the potential's cell as it was.", "In our tests the cohesive energies of 22 transition metals missed by 0.4 eV per atom on average, and a compound carries its elements' errors in proportion.", "The states at the Fermi level are averaged over about 0.1 eV.", "A label such as S1 counts that element's sites, in the structure's order.", "The formation energy is relative to bcc Ba, fcc Cu and orthorhombic S₈.", "Our list of phases has no other structure of this formula, so none was compared."], "values": {"formation_energy_eV_per_atom": -0.953, "energy_above_hull_meV_per_atom": 54, "cohesive_energy_eV_per_atom": 4.07, "band_gap_eV": 0.0, "states_at_fermi_level_per_eV_per_atom": 0.49, "unenhanced_sommerfeld_coefficient_mJ_per_K2_per_mol_of_atoms": 1.14, "density_g_per_cm3": 4.93, "volume_Å3_per_atom": 20.23, "magnetic_order": "none", "dimensions_of_bonding": 3, "is_polar": false, "nearest_neighbours_Å": {"Cu–S": 2.33, "Ba–S": 3.17}, "neighbours": {"Ba": "8 S (4 at 3.17 and 4 at 3.43 Å) [BaS₈ cube]", "Cu": "5 S (3 at 2.33 and 2 at 2.42 Å)", "S1": "2 Cu at 2.33 Å (180° apart) and 4 Ba at 3.17 Å", "S2": "4 Cu (2 at 2.33 and 2 at 2.42 Å) and 2 Ba at 3.43 Å"}, "shortest_distances_of_other_pairs_Å": {"Cu–Cu": 3.48, "Ba–Cu": 3.77}, "lowest_mixture_of_other_formulas": [{"formula": "BaCuS2", "space_group": "P4/nmm", "share_of_atoms": 0.667, "formation_energy_eV_per_atom": -1.364, "structure_is_from": "the Materials Project"}, {"formula": "CuS", "space_group": "R-3m", "share_of_atoms": 0.333, "formation_energy_eV_per_atom": -0.293, "structure_is_from": "our own calculations"}], "energy_above_that_mixture_meV_per_atom": 54}, "structure": {"cell": {"a": 4.16, "b": 4.783, "c": 12.2}, "sites": [["Ba", "2a", 0, 0, 0], ["Cu", "4i", 0, 0, 0.3088], ["S", "2c", 0.5, 0.5, 0], ["S", "4j", 0.5, 0, 0.2235]], "relaxed_in": "r²SCAN", "before_relaxation": {"source": "a calculated one from the Alexandria database", "space_group": "Pmmn", "origin_choice": 2, "cell": {"a": 4.43, "b": 12.443, "c": 4.562}, "sites": [["Ba", "2a", 0.25, 0.25, 0.2194], ["Cu", "4e", 0.25, 0.5608, 0.2551], ["S", "2b", 0.25, 0.75, 0.2782], ["S", "4e", 0.25, 0.5049, 0.756]]}}, "notes_on_the_results": {"notes": ["DFT reaches this structure both by itself and after a learned potential has taken the relaxation's first steps. No distortion of lower symmetry was looked for, except any that an order of spins or orbitals brings, so the crystal may be unstable against one.", "The crystal's relaxation began in space group Pmmn with 12 atoms in the primitive cell, and ended within 0.03 Å of the higher symmetry of space group Immm.", "Through its 8 S, Ba shares faces with 2 Ba, edges with 2 Ba and 10 Cu, and corners with 4 Ba and 4 Cu. Through its 5 S, Cu shares edges with 5 Ba and 4 Cu, and corners with 2 Ba and 5 Cu (Cu–S–Cu 127 to 180°).", "The CuS in the mixture lies 8 meV per atom below a measured form, which is in space group P6_3/mmc (COD 9009723).", "No lower state came from starting with parallel or opposed spins."]}, "run_times": {"relaxation_and_ground_state": ["The learned potential PET-MAD, first guess at the structure, which DFT may not use (12 atoms): 14 s on 4 vCPUs (Intel Xeon).", "r²SCAN single point, 19 runs: from 7 s (6 atoms, 72 k-points, spin-polarised) to 67 s (12 atoms, 120 k-points, spin-polarised, light settings) on 4 vCPUs, summing to 5.8 min.", "r²SCAN single point, 6 runs (spin-polarised, light settings): from 3 s (6 atoms, 240 k-points) to 16 s (24 atoms, 84 k-points) on 16 vCPUs (AMD EPYC), summing to 57 s.", "r²SCAN single point (12 atoms, 120 k-points, spin-polarised, light settings): 3 s on one H100 GPU.", "r²SCAN relaxation, 5 runs: from 11 s (12 atoms, 60 k-points, 4 steps) to 48 s (12 atoms, 144 k-points, 11 steps) on 4 vCPUs, summing to 2.0 min.", "r²SCAN relaxation (12 atoms, 378 k-points, 7 steps): 4 s on one H100 GPU.", "r²SCAN single point with band energies (6 atoms, 432 k-points, bands at 306 k-points): 34 s on 4 vCPUs (Intel Xeon Platinum 8375C).", "Together these used 50 vCPU-minutes and 7 s of an H100."]}}